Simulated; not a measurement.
{"formula": "In2Ga3", "space_group": "R-3m", "property": "electric field gradients and quadrupole couplings", "method": {"name": "r²SCAN", "program": "dft", "known_error": "In our tests on 74 crystals, 83 quadrupole couplings of various elements lay typically 10% from the measured ones, and within 25% four times in five, though small ones can be far off."}, "notes": ["The gradients are for atoms at rest. Vzz is the tensor's principal value of largest size. A coupling is the size of eQVzz/h, for the isotope's tabulated quadrupole moment Q (Stone, IAEA, INDC(NDS)-0833, 2021). A site's number counts its element's sites in the structure's order.", "Spin–orbit coupling is left out, which can move the gradients at and beside In. In our tests it moved some heavy elements' by next to nothing, and Bi's in Bi₂Se₃ by over half."], "caution": "Some of these results are doubtful; see the notes after them.", "structure": {"cell": {"a": 3.536, "c": 30.176}, "sites": [["In", "6c", 0, 0, 0.2059], ["Ga", "3a", 0, 0, 0], ["Ga", "6c", 0, 0, 0.3915]], "relaxed_in": "r²SCAN", "starting_structure": "a calculated one from the Alexandria database"}, "values": {"sites": {"In": {"Vzz_1e21_V_per_m2": -10.1, "asymmetry": 0.0, "isotope": "115In", "quadrupole_coupling_size_MHz": 189, "highest_NQR_line_MHz": 31.5}, "Ga1": {"Vzz_1e21_V_per_m2": -6.56, "asymmetry": 0.0, "Vzz_axis": "along c", "isotope": "69Ga", "quadrupole_coupling_size_MHz": 27.1, "highest_NQR_line_MHz": 13.6}, "Ga2": {"Vzz_1e21_V_per_m2": -5.84, "asymmetry": 0.0, "Vzz_axis": "along c", "isotope": "69Ga", "quadrupole_coupling_size_MHz": 24.2, "highest_NQR_line_MHz": 12.1}}}, "ground_state": {"method": "r²SCAN", "program": "dft", "energy_above_hull_meV_per_atom": 77, "magnetic_order": "none"}, "notes_on_the_results": {"notes": ["By Löwdin's projections, Ga1's p orbital along the axis of Vzz holds 0.73 electrons, and the two across it 0.57 each on average; Ga2's p orbital along the axis of Vzz holds 0.72 electrons, and the two across it 0.57 each on average. These counts move charge from anions to cations, so they compare only between sites with like neighbours, and to about 0.03 electron. In our tests an imbalance of under 0.2 electron followed the gradient poorly.", "At In, a coarser mesh of k-points may change the gradient by up to a quarter, or by 0.04 × 10²¹ V/m² where it is small."]}, "run_times": {"this_property": ["r²SCAN single point with electric field gradients (5 atoms, 4,563 k-points): 17 s on 16 vCPUs (Intel Xeon).", "r²SCAN single point with electric field gradients (5 atoms, 2,000 k-points): 18 s on 4 vCPUs (Intel Xeon).", "r²SCAN single point (5 atoms, 784 k-points): 16 s on 4 vCPUs (Intel Xeon).", "Together these used 6.8 vCPU-minutes."]}}